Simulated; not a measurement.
{"formula": "Fe3Co5", "space_group": "C2", "property": "plasma frequency and Fermi velocity", "method": {"name": "r²SCAN", "program": "The DFT code and BoltzTraP2 26.3.1", "known_error": "In our tests on 28 metals, its plasma frequencies missed the measured ones by 13% in the median and were mostly too high, most of all in the magnets Fe and FeSn, at 1.7 and 2.6 times the measured."}, "notes": ["BoltzTraP2 interpolated the bands from 1672 irreducible k-points. The sums over the Fermi surface are at 300 K, without spin–orbit coupling. The plasma frequency is Drude's, unscreened. All electrons are taken to have one mean free path λ, which isn't calculated. Correlations that make electrons heavier are left out.", "These are the figures of the magnetic order that is given, and can change much with that order.", "The remaining notes are on the crystal's structure and ground state.", "r²SCAN puts the magnetic metals Cr, Fe and Co too low in energy beside many of their compounds, so one that has been made can seem unstable, most of all where that element is among its competing phases.", "r²SCAN can give a metal moments that are too large, or that the real one lacks, and can choose the wrong order."], "caution": "The crystal's structure or ground state is in some doubt; see the notes after the results.", "structure": {"cell": {"a": 4.896, "b": 8.007, "c": 4.896, "beta": 109.57}, "sites": [["Fe", "2a", 0, 0, 0], ["Fe", "4c", 0.2501, 0.2553, 0.2519], ["Co", "2a", 0, 0.5046, 0], ["Co", "2b", 0, 0.5062, 0.5], ["Co", "2b", 0, 1.0032, 0.5], ["Co", "4c", 0.2512, 0.7539, 0.2495]], "relaxed_in": "r²SCAN", "starting_structure": "a calculated one from the Alexandria database"}, "values": {"plasma_frequency_eV": 7.06, "rms_fermi_velocity_1e5_m_per_s": 6.22, "resistivity_times_mean_free_path_1e-16_ohm_m2": 7.93, "lowest_plasma_frequency_eV": 6.98, "highest_plasma_frequency_eV": 7.19, "resistivity_times_mean_free_path_along_best_axis_1e-16_ohm_m2": 7.36, "resistivity_times_mean_free_path_along_worst_axis_1e-16_ohm_m2": 8.75, "spin_polarisation_of_current_percent": 66}, "ground_state": {"method": "r²SCAN", "program": "dft", "energy_above_hull_meV_per_atom": 33, "magnetic_order": "ferromagnetic"}, "notes_on_the_results": {"notes": ["The plasma frequency is 7.19 eV at 10° from [10−1], 7.01 along b and 6.98 at 10° from [101], with a root mean square of 7.06.", "The resistivity times λ is 7.36 × 10⁻¹⁶ Ω m² at 7° from [10−1], 7.82 at 7° from [101] and 8.75 along b, with a harmonic mean of 7.93.", "The mean plasma frequency is 6.42 eV for the majority spin and 2.92 eV for the minority spin, which add in squares. In these sums the two spins have 0.13 and 0.43 states per eV and atom, with root-mean-square velocities of 11.7 and 2.94 × 10⁵ m/s. With one relaxation time, the current's spin polarisation is 66%, in favour of the majority spin.", "The remaining notes are on the crystal's structure and ground state.", "Another structure of this formula, one from Alexandria in space group Cmmm, lies 18 meV per atom below the crystal."]}, "run_times": {"this_property": ["r²SCAN single point with band energies, 9 runs (8 atoms, 1,000 k-points, spin-polarised): from 37 s to 1.7 min (both of those: bands at 320 k-points) on 16 vCPUs, summing to 9.6 min.", "BoltzTraP2, band interpolation and Boltzmann transport, 3 runs (8 atoms): from 23 s (13 bands, 228 irreducible k-points) to 49 s (14 bands, 1,672 irreducible k-points) on 4 vCPUs (AMD EPYC), summing to 1.8 min.", "Together these used 2.7 vCPU-hours."]}}